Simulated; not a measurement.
{"formula": "SrPdAu", "space_group": "Imma", "property": "plasma frequency and Fermi velocity", "method": {"name": "r²SCAN", "program": "The DFT code and BoltzTraP2 26.3.1", "known_error": "In our tests on 28 metals, its plasma frequencies missed the measured ones by 13% in the median and were mostly too high, most of all in the magnets Fe and FeSn, at 1.7 and 2.6 times the measured."}, "notes": ["BoltzTraP2 interpolated the bands from 621 irreducible k-points. The sums over the Fermi surface are at 300 K, without spin–orbit coupling. The plasma frequency is Drude's, unscreened. All electrons are taken to have one mean free path λ, which isn't calculated. Correlations that make electrons heavier are left out."], "structure": {"cell": {"a": 5.639, "b": 5.708, "c": 7.968}, "sites": [["Sr", "4e", 0, 0.25, 0.6265], ["Pd", "4a", 0, 0, 0], ["Au", "4c", 0.25, 0.25, 0.25]], "relaxed_in": "r²SCAN", "starting_structure": "a calculated one from the Alexandria database"}, "values": {"plasma_frequency_eV": 3.82, "rms_fermi_velocity_1e5_m_per_s": 7.15, "resistivity_times_mean_free_path_1e-16_ohm_m2": 25.1, "lowest_plasma_frequency_eV": 3.47, "highest_plasma_frequency_eV": 4.28, "resistivity_times_mean_free_path_along_best_axis_1e-16_ohm_m2": 21.8, "resistivity_times_mean_free_path_along_worst_axis_1e-16_ohm_m2": 27.7}, "ground_state": {"method": "r²SCAN", "program": "dft", "energy_above_hull_meV_per_atom": 20, "magnetic_order": "none"}, "notes_on_the_results": {"notes": ["The plasma frequency is 4.28 eV along a, 3.66 along c and 3.47 along b, with a root mean square of 3.82. On their own k-mesh, these sums have 0.23 states per eV and atom at the Fermi level.", "The resistivity times λ is 21.8 × 10⁻¹⁶ Ω m² along a, 26.8 along c and 27.7 along b, with a harmonic mean of 25.1."]}, "run_times": {"this_property": ["r²SCAN single point with band energies, 2 runs (6 atoms, 7×7×7 k-mesh): 15 s (bands at 244 k-points) and 16 s (bands at 95 k-points) on 4 vCPUs (AMD EPYC).", "r²SCAN single point with band energies, 3 runs (6 atoms, 7×7×7 k-mesh): from 9 s (bands at 621 k-points) to 13 s (bands at 320 k-points) on 16 vCPUs (AMD EPYC), summing to 35 s.", "BoltzTraP2, band interpolation and Boltzmann transport, 3 runs (6 atoms, 5 bands): from 5 s (244 irreducible k-points) to 9 s (621 irreducible k-points) on 4 vCPUs (AMD EPYC), summing to 22 s.", "Together these used 13 vCPU-minutes."]}}